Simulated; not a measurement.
{"fragment": "CH3C(CH)N", "formula": "C3H4N", "face": "θ-CuAl₂(101)", "about": "Part of a network of reactions for the thermal atomic layer deposition of CuAl2 on itself. The slab was cut from the crystal at rev-vdW-DF2's lattice (a = 6.044, c = 4.870 Å), and is 6.3 Å thick, with its lowest 42% of atoms held and Al and Cu outermost. In rev-vdW-DF2 its surface energy is 20% above that of the lowest face that was tried, (001), at chemical potentials midway between those of the film's equilibria with its two neighbouring solids. In rev-vdW-DF2's tests of this slab with Cl, CO and an adatom, a finer k-mesh than the energies' moved an energy of adsorption by up to 0.03 eV (2.5%), a wider cell (where the site was the same) by 0.01 eV (1.1%), and more held layers by 0.11 eV (10.4%), where the percentages are of those energies' mean size. By rev-vdW-DF2's static energies this ending would take up more Al even at the film's Al-poor limit, so a lone fragment here binds to a face that would probably be partly covered. The film is taken to be this form of the crystal, though it may grow in another, or be amorphous.", "method": "Plane-wave PAW DFT. rev-vdW-DF2 made the structures and vibrations, from starts that learned potentials proposed, and r²SCAN+rVV10, optB88-vdW and RPBE are single points on those structures. optB88-vdW is close kin to rev-vdW-DF2, so their agreement shows little, and RPBE has no dispersion, so it binds large fragments too weakly. A star marks what is adsorbed. Each fragment is alone in its cell on a clean face, where a film that grows is crowded and rough. Energies are electronic, with no zero-point energy unless they say so. The slab is Al48Cu24, with its lowest 30 atoms held, in a cell of 1.41 nm² by 22.5 Å, with a dipole correction. Its k-mesh is 2×2 shifted for structures and 3×3 shifted for energies, which are extrapolated from a Gaussian smearing of 0.2 eV. Each energy had a search for lower electronic states. rev-vdW-DF2's also tested for a magnet, and the other methods have spin only where it found one. Free molecules and solids were relaxed in rev-vdW-DF2 too, in cells and meshes of their own, and each method has one cutoff for them and the slab. Atoms count as bonded within 1.22 times the sum of their covalent radii plus 0.1 Å, and hollows of different stacking aren't told apart. Wavenumbers are with the slab held still, so by the reduced mass the stretch of a bond to one of its atoms is too low, by up to about half where that atom is much the lighter.", "search": "The learned potential PET-MAD relaxed 112 starts, which were made by docking it at random sites. It then tried 64 changes to the lowest. Another learned potential relaxed 144 more starts. DFT relaxed 4 of the proposed structures.", "known_errors": ["Against 9 binding energies of H, O and small molecules on Ru, Rh and Ir, derived from measurements, the mean absolute error was 0.33 eV (29% of the mean size) in rev-vdW-DF2, 0.49 (43%) in r²SCAN+rVV10, 0.33 (29%) in optB88-vdW and 0.29 (25%) in RPBE. In rev-vdW-DF2, all of them were too strong. RPBE's error is mostly that of NH₃ and two alkanes, which it binds too weakly or not at all. In rev-vdW-DF2, 7 differences between them of over 0.2 eV (0.61 on average) were 25% off, and 100% had the right sign. So rev-vdW-DF2 missed our pass mark (0.2 eV and 25%, with differences under 50% off and 85% right in sign). Trends between faces are barely tested. No measured case had a halogen, a precursor or a large ligand, or was on Mo or a compound.", "A random 75 early fragments were searched again, about three times as hard and from another seed. In rev-vdW-DF2 that found a state over 0.1 eV lower (3% of a mean formation energy) in 6 of them, by at most 0.8 eV. The larger ones among them had had about 50 to 65 starts on PET-MAD, where later ones have 112."], "first_starts_that_became_something_else_on_PET-MAD": {"cyclo[C(CH3)CHN]*": 5}, "formation_energy_eV": {"reaction": "3 CH4(g) + NH3(g) → CH3C(CH)N* + 5.5 H2(g)", "rev-vdW-DF2": 2.57, "r²SCAN+rVV10": 2.95, "optB88-vdW": 2.41, "RPBE": 4.0, "range": "1.59 eV, 53% of their mean size (0.54 eV without RPBE)", "signs": "agree"}, "in_rev-vdW-DF2": {"bonded": "C to 1 Al and 1 Cu; N to 3 Al", "bonds_to_the_slab_Å": {"C1–Al(s)": [1.97], "C1–Cu(s)": [2.2], "N8–Al(s)": [1.96, 2.02, 2.04]}, "own_bonds_Å": {"C1–H2": 1.1, "C1–C3": 1.39, "C3–C4": 1.5, "C4–H5": 1.11, "C4–H6": 1.1, "C4–H7": 1.1, "C3–N8": 1.43}, "bader_charge_e": -2.33, "bader_charges_e": {"C1": -0.77, "H2": 0.03, "C3": 0.29, "C4": -0.0, "H5": -0.0, "H6": 0.02, "H7": 0.02, "N8": -1.92}, "work_function_eV": {"clean": 4.6, "with_it": 4.24}, "d_band_centre_of_the_bonded_atoms_when_clean_eV": -3.3, "largest_move_of_a_slab_atom_Å": 0.76, "wavenumbers_cm-1": "80 167 198 235 283 345 372 527 562 652 809 855 982 994 1050 1215 1344 1379 1412 1443 2886 2941 3023 3032", "poses_and_their_eV_above_it_on_the_structures_mesh": [["C to 1 Al and 1 Cu; N to 3 Al", 0.0], ["C to 1 Al and 1 Cu; N to 3 Al", 0.25], ["C to 1 Al and 1 Cu; C to 1 Cu; N to 2 Al and 1 Cu", 0.52]], "structure_Å": "C1 0.00 0.00 1.18; H2 0.57 0.01 2.12; C3 -1.04 -0.91 1.13; C4 -1.34 -1.82 2.30; H5 -1.44 -2.87 1.99; H6 -2.30 -1.52 2.75; H7 -0.55 -1.75 3.07; N8 -1.97 -1.00 0.06; Cu(s) 1.09 -1.29 -0.23; Al(s) -0.03 1.48 -0.12; Al(s) -1.04 -1.23 -1.74; Al(s) -3.20 0.48 -0.35; Al(s) -3.11 -2.65 -0.08"}, "notes_on_the_results": {"doubts": ["It moves an atom of the slab by 0.76 Å, so it doesn't simply lie on the face as that was cut."]}, "run_times": ["a search for a fragment's poses with the learned potential PET-MAD (80 atoms): 420 s on 16 vCPUs (AMD EPYC).", "relaxations with a learned potential, and not DFT (80 atoms): 32 s on one shared H100.", "rev-vdW-DF2 relaxation of a slab, 5 runs (72 to 80 atoms): 53 to 165 s each on 16 vCPUs (AMD EPYC, Intel Xeon).", "rev-vdW-DF2 single point on a slab, with a search for lower electronic states, 3 runs (72 to 80 atoms): 18 to 385 s each on 16 vCPUs (AMD EPYC, Intel Xeon).", "r²SCAN+rVV10 single point on a slab, with a search for lower electronic states, 2 runs (72 to 80 atoms): 152 to 278 s each on 16 vCPUs (Intel Xeon).", "optB88-vdW single point on a slab, with a search for lower electronic states, 2 runs (72 to 80 atoms): 28 to 35 s each on 16 vCPUs (AMD EPYC).", "RPBE single point on a slab, with a search for lower electronic states, 2 runs (72 to 80 atoms): 21 to 62 s each on 16 vCPUs (AMD EPYC).", "rev-vdW-DF2 force constants of an adsorbate by finite differences in the DFT code, 2 runs (80 atoms): 218 to 404 s each on 16 vCPUs (AMD EPYC)."]}